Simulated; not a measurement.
{"formula": "ZnInF3", "space_group": "Pm-3m", "property": "band gap", "method": {"name": "HSE06, without phonons or spin–orbit coupling, but for the values that name the coupling", "program": "dft", "known_error": "In our tests on 31 oxides and halides of Zn, Cd, Ga, In, Ge, Sn or Sb, HSE06's gap was nearly always narrower than the measured one, by 0.55 eV on average."}, "structure": {"cell": {"a": 4.116}, "sites": [["Zn", "1a", 0, 0, 0], ["In", "1b", 0.5, 0.5, 0.5], ["F", "3d", 0.5, 0, 0]], "relaxed_in": "r²SCAN", "starting_structure": "a calculated one from the Alexandria database"}, "values": {"band_gap_eV": 3.59, "gap_type": "indirect", "valence_top_at": "M", "conduction_bottom_at": "X", "least_direct_gap_eV": 3.95, "least_direct_gap_at": "X", "band_gap_with_spin_orbit_eV": 3.57}, "ground_state": {"method": "r²SCAN", "program": "dft", "energy_above_hull_meV_per_atom": 68, "band_gap_eV": 2.98, "magnetic_order": "none"}, "notes_on_the_results": {"notes": ["The gap with spin–orbit coupling is HSE06's, less the 0.02 eV that the coupling takes from the gap in r²SCAN on this structure."]}, "run_times": {"this_property": ["HSE06 single point (5 atoms, 128 k-points): 6 s on 16 vCPUs (AMD EPYC).", "r²SCAN+SOC single point with band energies (5 atoms, 128 k-points, with a search for the band edges over many further k-points): 8 s on 4 vCPUs (AMD EPYC).", "Together these used 2.1 vCPU-minutes.", "Of these, the runs added for a study of the band edges with spin–orbit coupling (methods run: r²SCAN+SOC) used 32 vCPU-seconds.", "A calculation may also rest on runs that weren't added for it."]}}